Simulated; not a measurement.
{"formula": "Ca3Y3AgS8", "space_group": "R-3m", "property": "electric field gradients and quadrupole couplings", "method": {"name": "r²SCAN", "program": "dft", "known_error": "In our tests on 74 crystals, 83 quadrupole couplings of various elements lay typically 10% from the measured ones, and within 25% four times in five, though small ones can be far off."}, "notes": ["The gradients are for atoms at rest. Vzz is the tensor's principal value of largest size. A coupling is the size of eQVzz/h, for the isotope's tabulated quadrupole moment Q (Stone, IAEA, INDC(NDS)-0833, 2021). A site's number counts its element's sites in the structure's order.", "The remaining notes are on the crystal's structure and ground state.", "r²SCAN puts Cu's and Ag's filled d levels too high, so such a compound's gap is typically 0.6 to 1.1 eV too narrow, and can close."], "values": {"sites": {"Ag": {"Vzz_1e21_V_per_m2": 1.68, "asymmetry": 0.0}, "Ca": {"Vzz_1e21_V_per_m2": 1.2, "asymmetry": 0.14, "isotope": "43Ca", "quadrupole_coupling_size_MHz": 1.18, "highest_NQR_line_MHz": 0.252}, "Y": {"Vzz_1e21_V_per_m2": 5.37, "asymmetry": 0.16}, "S1": {"Vzz_1e21_V_per_m2": -0.075, "asymmetry": 0.0, "Vzz_axis": "along c", "isotope": "33S", "quadrupole_coupling_size_MHz": 0.126, "highest_NQR_line_MHz": 0.063}, "S2": {"Vzz_1e21_V_per_m2": -2.59, "asymmetry": 0.03, "Vzz_axis": "towards a neighbouring Ag", "isotope": "33S", "quadrupole_coupling_size_MHz": 4.34, "highest_NQR_line_MHz": 2.17}}}, "structure": {"cell": {"a": 7.891, "c": 19.475}, "sites": [["Ag", "3a", 0, 0, 0], ["Ca", "9d", 0.5, 0, 0.5], ["Y", "9e", 0.5, 0, 0], ["S", "6c", 0, 0, 0.2522], ["S", "18h", 0.1624, 0.8376, 0.5864]], "relaxed_in": "r²SCAN", "starting_structure": "a calculated one from the Alexandria database"}, "ground_state": {"method": "r²SCAN", "program": "dft", "energy_above_hull_meV_per_atom": 98, "magnetic_order": "none"}, "notes_on_the_results": {"notes": ["By Löwdin's projections, S1's p orbital along the axis of Vzz holds 1.63 electrons, and the two across it 1.62 each on average; S2's p orbital along the axis of Vzz holds 1.69 electrons, and the two across it 1.61 each on average. These counts move charge from anions to cations, so they compare only between sites with like neighbours, and to about 0.03 electron. In our tests an imbalance of under 0.2 electron followed the gradient poorly."]}, "run_times": {"this_property": ["r²SCAN single point with electric field gradients (15 atoms, 5×5×5 k-mesh): 11 s on 4 vCPUs (AMD EPYC).", "r²SCAN single point (15 atoms, 5×5×5 k-mesh): 11 s on 4 vCPUs (AMD EPYC).", "Together these used 88 vCPU-seconds."]}}